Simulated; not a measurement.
{"fragment": "H", "formula": "H", "covered_by": "SiCl*, 8 in the cell, or 7.1 a nm²", "face": "Mo(110)", "about": "Part of a network of reactions for the thermal atomic layer deposition of Mo on itself. The slab was cut from the crystal at rev-vdW-DF2's lattice (a = 3.149 Å), and is 6.7 Å thick, with its lowest 50% of atoms held. In rev-vdW-DF2's tests of this slab with Cl, CO and an adatom, a finer k-mesh than the energies' moved an energy of adsorption by up to 0.03 eV (1.5%), a wider cell (where the site was the same) by 0.02 eV (0.8%), and more held layers by 0.02 eV (0.9%), where the percentages are of those energies' mean size. ", "method": "Plane-wave PAW DFT in our DFT code. rev-vdW-DF2 made the structures and vibrations, from starts that learned potentials proposed, and r²SCAN+rVV10, optB88-vdW and RPBE are single points on those structures. optB88-vdW is close kin to rev-vdW-DF2, so their agreement shows little. RPBE has no dispersion, so it binds large fragments too weakly, to the slab and to each other. A star marks what is adsorbed. Energies are electronic, with no zero-point energy unless they say so. PET-MAD ran with D3 dispersion. The slab is Mo64, with its lowest 32 atoms held, in a cell of 1.12 nm² by 25 Å, with a dipole correction. Its k-mesh is 2×2 shifted for structures and 3×3 for energies, which are extrapolated from a Gaussian smearing of 0.2 eV. Each energy had a search for lower electronic states. rev-vdW-DF2's also tested for a magnet, and the other methods have spin only where it found one. In a bond or a structure the slab's atoms are marked (s) and the layer's (l), and z is from the slab's highest atom under the layer alone. Atoms count as bonded within 1.22 times the sum of their covalent radii plus 0.1 Å, and hollows of different stacking aren't told apart. Wavenumbers are with the slab held still, so by the reduced mass the stretch of a bond to one of its atoms is too low, by up to about half where that atom is much the lighter. The layer is held still too, so the stretch of a heavy atom's bond to one of its light atoms can be several times too low. The layer's copies are spectators, and whatever the equation names is added to them. Every structure has that same count, which stay whole on the slab but are arranged anew, and its energy is taken against the layer alone, as its own search arranged it, which needn't be the lowest way. What is added can squeeze the spectators into the rest of a small cell, which can cost more than on a wide face at this coverage. Only a metal atom that is added, bare or in a complex, may bond to spectators, and not if one of its ligands is their like. Any other bond to one counts as another species, and so as another step. Whether such a layer would form, or last at a process's temperature, isn't tested here.", "the_layer_alone_in_rev-vdW-DF2": {"copies_by_their_bonds": {"Si to 4 Mo": 8}}, "known_errors": ["Against 9 binding energies of H, O and small molecules on Ru, Rh and Ir, derived from measurements, the mean absolute error was 0.33 eV (29% of the mean size) in rev-vdW-DF2, 0.49 (43%) in r²SCAN+rVV10, 0.33 (29%) in optB88-vdW and 0.29 (25%) in RPBE. In rev-vdW-DF2, all of them were too strong. RPBE's error is mostly that of NH₃ and two alkanes, which it binds too weakly or not at all. In rev-vdW-DF2, 7 differences between them of over 0.2 eV (0.61 on average) were 25% off, and 100% had the right sign. So rev-vdW-DF2 missed our pass mark (0.2 eV and 25%, with differences under 50% off and 85% right in sign). Trends between faces are barely tested. No measured case had a halogen, a precursor or a large ligand, or was on Mo or a compound.", "That check is of clean faces. Among spectators only two values were checked, water's binding among O on Ru and CO's barrier to burning among O on Rh (with 0.44 of a layer, against the measured 0.5), and the mean absolute error was 0.18 eV (20% of the mean size) in rev-vdW-DF2, 0.33 (37%) in r²SCAN+rVV10, 0.18 (21%) in optB88-vdW and 0.27 (30%) in RPBE. These are too few for a pass.", "A lower arrangement may exist. A fragment that is no step's reactant has seldom had such a start.", "Of 161 random states and tops on covered faces, a search twice as long from another seed found one lower by over 0.1 eV for 29 (18%), by 1.12 eV at most, and only a higher one for 25. It found one for 1 of the 2 that had none.", "In 14 random cases with no spin in the narrower cells, VASP's r²SCAN+rVV10 gave the saddles' heights over their two ends within 0.008 eV of this program's on average (1.0% of their mean size), and 0.04 eV at worst."], "search": "The learned potential PET-MAD relaxed 56 starts, and then 32 changes to the lowest. Some were set aside, as a spectator broke up (20 starts); it bonded to a spectator (1 start). Another learned potential relaxed the lowest again. DFT relaxed 4 of the proposed structures.", "reaction": "0.5 H2(g) → H*", "its_energy_eV": {"covered": {"rev-vdW-DF2": -0.23, "r²SCAN+rVV10": -0.33, "optB88-vdW": -0.16, "RPBE": -0.06, "range": "0.27 eV, 138% of their mean size (0.17 eV without RPBE)", "signs": "agree"}, "clean": {"rev-vdW-DF2": -0.7, "r²SCAN+rVV10": -0.81, "optB88-vdW": -0.67, "RPBE": -0.58}}, "rise_from_the_clean_face_eV": {"rev-vdW-DF2": 0.47, "r²SCAN+rVV10": 0.48, "optB88-vdW": 0.51, "RPBE": 0.52, "range": "0.05 eV, 10% of their mean size (0.04 eV without RPBE)", "signs": "agree"}, "in_rev-vdW-DF2": {"bonded": "H to 3 Mo", "bonded_on_the_clean_face": "H to 3 Mo", "bonds_to_the_slab_Å": {"H1–Mo(s)": [1.92, 1.94, 1.95]}, "bader_charge_e": -0.39, "work_function_eV": {"the_layer_alone": 5.35, "with_it": 5.33}, "wavenumbers_cm-1": "826 1122 1136", "to_the_nearest_spectators_Å": ["H1–Si(l) 2.57", "H1–Si(l) 2.84", "H1–Si(l) 3.12"], "structure_Å": "H1 0.00 0.00 0.96; Mo(s) 1.38 0.97 0.01; Mo(s) -0.48 -1.65 0.03; Mo(s) -1.37 0.96 0.03; Si(l) -2.38 -0.35 1.85; Si(l) -0.79 2.58 1.84; Si(l) 2.99 -0.21 1.83"}, "run_times": ["a search for a fragment's layers with the learned potential PET-MAD (96 atoms): 3,841 s on 16 vCPUs (AMD EPYC).", "anneals by molecular dynamics, and relaxations with a learned potential, and not DFT (80 atoms): 111 s on one shared H100.", "relaxations with a learned potential, and not DFT, 2 runs (80 to 81 atoms): 1 s each on one shared H100.", "rev-vdW-DF2 relaxation of a slab in our DFT code, 8 runs (80 to 81 atoms): 42 to 178 s each on 16 vCPUs (AMD EPYC, Intel Xeon).", "rev-vdW-DF2 single point on a slab in our DFT code, with a search for lower electronic states, 3 runs (80 to 81 atoms): 27 to 894 s each on 16 vCPUs (AMD EPYC, Intel Xeon).", "a search for a fragment's poses with the learned potential PET-MAD (65 atoms): 28 s on 16 vCPUs (AMD EPYC).", "a search for a fragment's poses among spectators with the learned potential PET-MAD (81 atoms): 245 s on 16 vCPUs (AMD EPYC).", "r²SCAN+rVV10 single point on a slab in our DFT code, with a search for lower electronic states, 2 runs (80 to 81 atoms): 116 to 182 s each on 16 vCPUs (AMD EPYC).", "optB88-vdW single point on a slab in our DFT code, with a search for lower electronic states, 2 runs (80 to 81 atoms): 50 to 68 s each on 16 vCPUs (AMD EPYC).", "RPBE single point on a slab in our DFT code, with a search for lower electronic states, 2 runs (80 to 81 atoms): 42 to 43 s each on 16 vCPUs (AMD EPYC).", "rev-vdW-DF2 force constants of an adsorbate by finite differences in our DFT code (81 atoms): 223 s on 16 vCPUs (Intel Xeon)."]}